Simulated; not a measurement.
{"formula": "CdS", "space_group": "F-43m", "property": "point defect", "of": {"defect": "Co on Cd's site"}, "method": {"name": "HSE06 supercell at one k-point, with the atoms relaxed from where r²SCAN left them after a search in PBEsol, and corrected for its size, with r²SCAN's changes of energy in a larger supercell of 128 atoms", "program": "VASP 6.6.1, with our DFT code for the band gap and the permittivities, and pydefect 0.10.1 for the correction", "known_error": "Twelve levels of V to Ni in five semiconductors, none an oxide or halide, lay 0.2 eV too near the valence band on average and up to 0.75; those tests had no larger supercell and no relaxation in the hybrid."}, "notes": ["Where Co has a partly filled d or f shell, its levels are less sure, since its starting structures and spins are r²SCAN's, and a hybrid too can misplace such a shell.", "The remaining notes are on the crystal's structure and ground state.", "The gap in r²SCAN is typically 20 to 30% too narrow, by our tests."], "caution": "Some of these results are doubtful; see the notes after them.", "values": {"host_band_gap_eV": 2.11, "stable_charges": [0], "transition_levels": []}, "structure": {"cell": {"a": 5.878}, "sites": [["Cd", "4a", 0, 0, 0], ["S", "4c", 0.25, 0.25, 0.25]], "relaxed_in": "r²SCAN", "starting_structure": "a measured one from the Crystallography Open Database"}, "ground_state": {"method": "r²SCAN", "program": "our DFT code", "energy_above_hull_meV_per_atom": 0, "magnetic_order": "none"}, "notes_on_the_results": {"notes": ["Charges from +3 to −1 were calculated, in a supercell of 54 atoms whose images lie 12.5 Å apart. There, at one mean-value k-point, away from Γ, VASP relaxed 23 defect structures with PBEsol, and then, with r²SCAN, the best at each charge that the defect held. A relaxation stops, often at its first step in the second functional, once it is predicted to gain under 4 meV more in the first or 8 meV in the second, and that gain is counted. One that runs out of steps may have up to 50 meV left. The size correction (after Kumagai and Oba) uses a static permittivity of 9.1.", "VASP then relaxed the perfect cell and four of the defect's structures in HSE06, on the same lattice. The perfect cell's atoms hardly moved. The valence-band top is the perfect cell's highest level, moved by r²SCAN's step from its k-point to the true top, and the gap of 2.1 eV is HSE06's by our DFT code.", "With r²SCAN, VASP also relaxed the states that are stable or nearly so in a larger supercell, of 128 atoms whose images lie 16.6 Å apart, and corrected them likewise. That changed their energies by −0.07 eV at +1 and −0.04 eV at 0. HSE06 wasn't run in that cell, and its energies at those charges are given the same changes.", "The defect is neutral at every Fermi level, with no level found in the gap. No positive state was found to be stable in the gap (though the crossing (+1/0) lies only 0.30 eV inside the valence band). No negative state was found to be stable in the gap.", "Counting from the valence-band top, the study from r²SCAN's energies, in the same gap, has (+1/0) at 0.24 eV.", "At a charge of 0, with three unpaired electrons and 94% of the atoms' spin on one Co, it has 4 S at 2.37 Å, where Cd had 4 S at 2.55 Å.", "The defect's own relaxation in HSE06 gained 0.07 eV at +3, 0.02 eV at +1, 0.02 eV at 0 and 0.05 eV at −1.", "Places off the site weren't searched at a charge of +1, and so small an ion may lie lower at one. Only the nearest neighbours are listed, so longer bonds may be left out.", "Another form of this crystal is 3 meV per atom lower, so this one may be unstable to a distortion that this supercell can't hold."]}, "run_times": {"this_property": ["Our DFT code, r²SCAN single point (2 atoms, 6×6×6 k-mesh): 3 s on 4 vCPUs (AMD EPYC).", "Our DFT code, HSE06 single point (2 atoms, 6×6×6 k-mesh): 4 s on 16 vCPUs (AMD EPYC).", "Our DFT code, r²SCAN single point with band energies (2 atoms, 7×7×7 k-mesh, bands at 4 k-points): 4 s on 4 vCPUs (AMD EPYC).", "Our DFT code, r²SCAN DFPT Γ-point phonons, permittivity and Born charges with their ground state (2 atoms, 7×7×7 k-mesh, 9×9×9 k-mesh for the density and further k-points of its own for the field's response): 11 s on 4 vCPUs (AMD EPYC).", "pydefect, finite-size charge corrections, 27 runs: 2 to 3 s each on 4 vCPUs (AMD EPYC), summing to 61 s.", "Its runs, timed or not, include those on the perfect crystal, and the semilocal search for the defect's structures."]}}